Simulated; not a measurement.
{"step": "N2H4* → 2 NH2*", "covered_by": "acac*, 3 in the cell, or 1.8 a nm²", "abbreviations": {"acac": "acetylacetonate, C5H7O2"}, "face": "Ru(10-15)", "about": "Part of a network of reactions for the thermal atomic layer deposition of Ru on itself. The slab was cut from the crystal at rev-vdW-DF2's lattice (a = 2.711, c = 4.276 Å), and is 7.2 Å thick, with its lowest 50% of atoms held. It has narrow (0001) terraces, between steps of both close-packed sorts. In rev-vdW-DF2's tests of this slab with Cl, CO and an adatom, a finer k-mesh than the energies' moved an energy of adsorption by up to 0.01 eV (0.6%), a wider cell (where the site was the same) by 0.01 eV (0.6%), and more held layers by 0.13 eV (7.0%), where the percentages are of those energies' mean size.", "method": "Plane-wave PAW DFT in our DFT code. rev-vdW-DF2 made the structures and vibrations, from starts that learned potentials proposed, and r²SCAN+rVV10, optB88-vdW and RPBE are single points on those structures. optB88-vdW is close kin to rev-vdW-DF2, so their agreement shows little. RPBE has no dispersion, so it binds large fragments too weakly, to the slab and to each other. A star marks what is adsorbed. Energies are electronic, with no zero-point energy unless they say so. PET-MAD ran with D3 dispersion. The slab is Ru100, with its lowest 50 atoms held, in a cell of 1.69 nm² by 25 Å, with a dipole correction. Its k-mesh is 2×2 shifted for structures and 2×2 shifted for energies, which are extrapolated from a Gaussian smearing of 0.2 eV. Each energy had a search for lower electronic states. rev-vdW-DF2's also tested for a magnet, and the other methods have spin only where it found one. In a bond or a structure the slab's atoms are marked (s) and the layer's (l), and z is from the slab's highest atom under the layer alone. Atoms count as bonded within 1.22 times the sum of their covalent radii plus 0.1 Å, and hollows of different stacking aren't told apart. Wavenumbers are with the slab held still, so by the reduced mass the stretch of a bond to one of its atoms is too low, by up to about half where that atom is much the lighter. The layer is held still too, so the stretch of a heavy atom's bond to one of its light atoms can be several times too low. The layer's copies are spectators, and whatever the equation names is added to them. Every structure has that same count, which stay whole on the slab but are arranged anew, and its energy is taken against the layer alone, as its own search arranged it, which needn't be the lowest way. What is added can squeeze the spectators into the rest of a small cell, which can cost more than on a wide face at this coverage. Only a metal atom that is added, bare or in a complex, may bond to spectators, and not if one of its ligands is their like. Any other bond to one counts as another species, and so as another step. Whether such a layer would form, or last at a process's temperature, isn't tested here. Each reactant and product is at its lowest found, in a cell of its own with the whole layer.", "the_layer_alone_in_rev-vdW-DF2": {"copies_by_their_bonds": {"C to 1 Ru (×2); O to 1 Ru; O to 2 Ru": 1, "O to 2 Ru (×2)": 1, "C to 1 Ru (×2); O to 1 Ru (×2)": 1}}, "search": "The learned potential PET-MAD began 18 scans and 40 guesses with the bonds half made, tried tops in 64 further arrangements of the spectators, and refined the lowest. DFT tried 3 of its lowest paths, and a lower one may exist. Moves between sites, of the spectators too, are taken to be faster than the step.", "known_errors": ["Against 15 barriers of small molecules on Ru, Rh, Ir and NiAl, derived from measurements (three are those of functionals that match molecular beams, one of them RPBE), the mean absolute error was 0.41 eV (46% of the mean size) in rev-vdW-DF2, 0.50 (55%) in r²SCAN+rVV10, 0.35 (39%) in optB88-vdW and 0.16 (18%) in RPBE. On average rev-vdW-DF2 put the 7 from the gas 0.56 eV (77%) too low, the 5 splittings on the surface 0.29 eV (31%) too low and the 3 recombinations 0.28 eV (22%) too high. In rev-vdW-DF2, 29 differences between them of over 0.2 eV (0.87 on average) were 58% off, and 86% had the right sign. So rev-vdW-DF2 missed our pass mark (0.2 eV and 25%, with differences under 50% off and 85% right in sign). RPBE met it. Trends between faces are barely tested. No measured case had a halogen, a precursor or a large ligand, or was on Mo or a silicide.", "That check is of clean faces. Among spectators only two values were checked, water's binding among O on Ru and CO's barrier to burning among O on Rh (with 0.44 of a layer, against the measured 0.5), and the mean absolute error was 0.18 eV (20% of the mean size) in rev-vdW-DF2, 0.33 (37%) in r²SCAN+rVV10, 0.18 (21%) in optB88-vdW and 0.27 (30%) in RPBE. These are too few for a pass.", "A lower arrangement may exist. A fragment that is no step's reactant has seldom had such a start.", "Of 161 random states and tops on covered faces, a search twice as long from another seed found one lower by over 0.1 eV for 29 (18%), by 1.12 eV at most, and only a higher one for 25. It found one for 1 of the 2 that had none.", "In 14 random cases with no spin in the narrower cells, VASP's r²SCAN+rVV10 gave the saddles' heights over their two ends within 0.008 eV of this program's on average (1.0% of their mean size), and 0.04 eV at worst."], "outcome": "The top is a saddle that was converged on DFT's forces, with a negative curvature along its mode. DFT relaxations from its two sides gave the structures before and after it. Those could stop at 0.05 eV/Å, so either may be a shelf and no true minimum.", "top_above_the_reactants_eV": {"covered": {"rev-vdW-DF2": 0.42, "r²SCAN+rVV10": 0.53, "optB88-vdW": 0.37, "RPBE": 0.38, "range": "0.16 eV, 38% of their mean size (0.16 eV without RPBE)"}, "clean": {"rev-vdW-DF2": 0.3, "r²SCAN+rVV10": 0.39, "optB88-vdW": 0.26, "RPBE": 0.27}}, "top_above_the_free_molecule_eV": {"covered": {"rev-vdW-DF2": -2.13, "r²SCAN+rVV10": -2.28, "optB88-vdW": -2.07, "RPBE": -0.87, "range": "1.41 eV, 77% of their mean size (0.21 eV without RPBE)", "signs": "agree"}, "clean": {"rev-vdW-DF2": -1.74, "r²SCAN+rVV10": -1.85, "optB88-vdW": -1.74, "RPBE": -0.92}}, "top_above_the_products_eV": {"covered": {"rev-vdW-DF2": 2.54, "r²SCAN+rVV10": 2.82, "optB88-vdW": 2.37, "RPBE": 2.16, "range": "0.66 eV, 27% of their mean size (0.45 eV without RPBE)"}, "clean": {"rev-vdW-DF2": 2.72, "r²SCAN+rVV10": 2.93, "optB88-vdW": 2.72, "RPBE": 2.76}}, "reaction_energy_eV": {"covered": {"rev-vdW-DF2": -2.11, "r²SCAN+rVV10": -2.3, "optB88-vdW": -2.0, "RPBE": -1.78, "range": "0.52 eV, 25% of their mean size (0.30 eV without RPBE)", "signs": "agree"}, "clean": {"rev-vdW-DF2": -2.42, "r²SCAN+rVV10": -2.54, "optB88-vdW": -2.46, "RPBE": -2.49}}, "rise_of_the_top_from_the_clean_face_eV": {"rev-vdW-DF2": -0.39, "r²SCAN+rVV10": -0.42, "optB88-vdW": -0.34, "RPBE": 0.05, "range": "0.47 eV, 157% of their mean size (0.08 eV without RPBE)", "signs": "differ, but only by RPBE's"}, "rates": {"about": "By transition-state theory, at kT/h over the highest in free energy of the top and the two sides, with no tunnelling, diffusion or count of equivalent paths. Where two fragments meet, a constant is per site, and is to be multiplied by both coverages. The adsorbate's atoms vibrate harmonically on a rigid slab, with imaginary modes and those under 50 cm⁻¹ raised to that, which understates the entropy of what is loosely bound. They leave out the layer's own vibrations and the entropy of its arrangements.", "°C": [200, 300, 400], "forward": {"rev-vdW-DF2_zero_point_change_to_the_top_eV": -0.12, "rev-vdW-DF2_prefactor_over_the_top_at_300_°C_per_s": "9.9e+12", "log10_rate_constant_per_s": {"rev-vdW-DF2": [9.6, 10.3, 10.8], "r²SCAN+rVV10": [8.5, 9.4, 10.0], "optB88-vdW": [10.2, 10.7, 11.2], "RPBE": [10.1, 10.7, 11.1], "range": [1.7, 1.3, 1.2], "range_without_RPBE": [1.7, 1.3, 1.2]}}, "backward": {"rev-vdW-DF2_zero_point_change_to_the_top_eV": -0.02, "rev-vdW-DF2_prefactor_over_the_top_at_300_°C_per_s": "5.9e+12", "log10_rate_constant_per_s": {"rev-vdW-DF2": [-14.1, -9.4, -6.1], "r²SCAN+rVV10": [-17.1, -11.9, -8.2], "optB88-vdW": [-12.3, -7.9, -4.8], "RPBE": [-10.0, -6.0, -3.2], "range": [7.1, 5.9, 5.0], "range_without_RPBE": [4.8, 4.0, 3.4]}}, "from_the_gas": {"about": "Of an ideal gas that is trapped at every collision, and then either leaves or takes this step, on 15 sites a nm². It assumes a free way to where the path begins, which may be a ready hole in the layer, so the real chance may be orders of magnitude lower.", "collisions_per_site_and_s_at_10_Pa": [14000.0, 13000.0, 12000.0], "log10_chance_per_collision_if_the_way_in_is_free": {"rev-vdW-DF2": [0.0, 0.0, 0.0], "r²SCAN+rVV10": [0.0, 0.0, 0.0], "optB88-vdW": [0.0, 0.0, 0.0], "RPBE": [0.0, 0.0, 0.0], "range": [0.0, 0.0, 0.0], "range_without_RPBE": [0.0, 0.0, 0.0]}}}, "in_rev-vdW-DF2": {"apart": {"N2H4*": "N to 1 Ru (×2)", "NH2*": "N to 2 Ru"}, "along_the_path": {"before": {"eV_against_the_top_on_the_structures_mesh": -0.42, "parting_N1–N4_Å": 1.47, "bonded": "N to 1 Ru (×2)"}, "top": {"eV_against_the_top_on_the_structures_mesh": 0.0, "parting_N1–N4_Å": 1.9, "bonded": "N to 1 Ru (×2)"}, "after": {"eV_against_the_top_on_the_structures_mesh": -1.32, "parting_N1–N4_Å": 3.93, "bonded": "N to 1 Ru; N to 2 Ru"}}, "at_the_top": {"bonds_to_the_slab_Å": {"N1–Ru(s)": [2.01], "N4–Ru(s)": [2.03]}, "own_bonds_Å": {"N1–H2": 1.03, "N1–H3": 1.05, "N4–H5": 1.02, "N4–H6": 1.03}, "bader_charge_e": -0.04, "bader_charges_e": {"N1": -0.84, "H2": 0.37, "H3": 0.46, "N4": -0.81, "H5": 0.38, "H6": 0.4}, "work_function_eV": {"the_layer_alone": 4.04, "with_it": 3.97}, "wavenumbers_cm-1": "408i 91 194 202 426 457 518 628 753 798 836 1004 1445 1471 2989 3324 3389 3435", "to_the_nearest_spectators_Å": ["H3–O(l) 1.81", "N1–O(l) 3.63", "H6–O(l) 4.22"], "structure_Å": "N1 0.00 0.00 1.76; H2 0.22 0.48 2.64; H3 -0.98 -0.37 1.75; N4 0.99 -1.62 1.84; H5 1.59 -1.48 2.66; H6 0.27 -2.32 2.07; Ru(s) 0.52 0.69 -0.05; Ru(s) 1.76 -1.63 -0.04; O(l) -2.60 -0.96 1.21; O(l) -1.12 3.45 1.99; O(l) -2.16 -5.76 1.79"}}, "notes": ["Some of the clean face's values are from a cell of another width."], "doubts": ["The barrier to getting through the layer from the gas has no estimate here, and may be what limits this step."], "run_times": ["a search for a fragment's layers with the learned potential PET-MAD (240 atoms): 7,437 s on 16 vCPUs (AMD EPYC).", "anneals by molecular dynamics, and relaxations with a learned potential, and not DFT (142 atoms): 126 s on one shared H100.", "relaxations with a learned potential, and not DFT (142 atoms): 3 s on one shared H100.", "rev-vdW-DF2 relaxation of a slab in our DFT code, 4 runs (142 atoms): 330 to 714 s each on 16 vCPUs (AMD EPYC).", "rev-vdW-DF2 single point on a slab in our DFT code, with a search for lower electronic states, 4 runs (142 to 148 atoms): 78 to 863 s each on 16 vCPUs (AMD EPYC, Intel Xeon).", "a search for a fragment's poses with the learned potential PET-MAD (106 atoms): 258 s on 16 vCPUs (AMD EPYC).", "a search for a step's saddles with the learned potential PET-MAD, 2 runs (106 to 148 atoms): 1,205 to 2,092 s each on 16 vCPUs (AMD EPYC).", "a search for a fragment's poses among spectators with the learned potential PET-MAD (148 atoms): 1,572 s on 16 vCPUs (Intel Xeon).", "rev-vdW-DF2 search for a saddle and its ends in our DFT code, with the learned potential PET-MAD choosing the steps (148 atoms): 2,716 s on 16 vCPUs (AMD EPYC).", "r²SCAN+rVV10 single point on a slab in our DFT code, with a search for lower electronic states, 2 runs (142 to 148 atoms): 479 to 1,121 s each on 16 vCPUs (Intel Xeon).", "optB88-vdW single point on a slab in our DFT code, with a search for lower electronic states, 2 runs (142 to 148 atoms): 79 to 242 s each on 16 vCPUs (AMD EPYC, Intel Xeon).", "RPBE single point on a slab in our DFT code, with a search for lower electronic states, 2 runs (142 to 148 atoms): 50 to 64 s each on 16 vCPUs (AMD EPYC).", "rev-vdW-DF2 force constants of an adsorbate by finite differences in our DFT code (148 atoms): 2,895 s on 16 vCPUs (Intel Xeon)."]}